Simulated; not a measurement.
{"formula": "FrSbCl6", "space_group": "C2/c", "property": "relaxed structure and formation energy", "method": {"name": "r²SCAN+rVV10", "program": "dft", "known_error": "On compounds with a large volume per atom in our tests, it missed measured formation enthalpies by 0.06 eV per atom and volumes by 1.7% on average."}, "notes": ["A learned potential took the relaxation's first steps, and DFT finished it. No distortion of lower symmetry was looked for, except any that an order of spins or orbitals brings, so the crystal may be unstable against one.", "The values with spin–orbit coupling rest on a further run, with no atom moved. All the others leave it out.", "The hull is built from a list of measured and predicted phases of these elements, in the same method. Most of those were relaxed by a learned potential and then loosely by DFT, which in a few left the potential's cell as it was.", "A label such as Cl1 counts that element's sites, in the structure's order.", "The formation energy is relative to bcc Fr (a calculated form, as the solid has never been made), rhombohedral Sb and Cl₂ molecules.", "Rough estimates, from structures that learned potentials relaxed, put some other structures of this formula higher, and DFT didn't calculate them.", "Nearly all the compounds of Fr from which the hull is built are copies of like elements' compounds, so a missing competing phase is likelier than usual.", "Francium has no stable isotope, so this crystal is radioactive.", "The gap of a halide in r²SCAN+rVV10 is typically 25 to 35% too narrow, by our tests."], "values": {"formation_energy_eV_per_atom": -1.378, "energy_above_hull_meV_per_atom": 0, "band_gap_eV": 2.49, "gap_is_direct": true, "least_direct_gap_eV": 2.49, "density_g_per_cm3": 3.89, "volume_Å3_per_atom": 29.78, "magnetic_order": "none", "formation_energy_with_spin_orbit_eV_per_atom": -1.373, "band_gap_with_spin_orbit_eV": 2.48, "least_direct_gap_with_spin_orbit_eV": 2.48, "dimensions_of_bonding": 3, "is_polar": false, "nearest_neighbours_Å": {"Sb–Cl": 2.39, "Fr–Cl": 3.62}, "neighbours": {"Fr": "12 Cl at 3.62 to 3.75 Å [FrCl₁₂ anticuboctahedron]", "Sb": "6 Cl (2 at 2.39 and 4 at 2.40 Å) [SbCl₆ octahedron]", "Cl1": "1 Sb at 2.40 Å and 2 Fr at 3.69 Å", "Cl2": "1 Sb at 2.39 Å and 2 Fr at 3.70 and 3.75 Å", "Cl3": "1 Sb at 2.40 Å and 2 Fr at 3.62 and 3.67 Å"}, "lowest_mixture_of_other_formulas": [{"formula": "Fr2SbCl6", "space_group": "I4_1/amd", "share_of_atoms": 0.562, "formation_energy_eV_per_atom": -1.67, "structure_is_by_analogy": true}, {"formula": "SbCl5", "space_group": "P2_1/c", "share_of_atoms": 0.375, "formation_energy_eV_per_atom": -0.907, "structure_is_from": "the Materials Project"}, {"formula": "Cl2", "space_group": "Cmce", "share_of_atoms": 0.062, "formation_energy_eV_per_atom": -0.207, "structure_is_from": "the Materials Project"}], "energy_above_that_mixture_meV_per_atom": -85}, "structure": {"cell": {"a": 12.283, "b": 6.411, "c": 12.39, "beta": 102.4}, "sites": [["Fr", "4e", 0, 0.1216, 0.25], ["Sb", "4c", 0.25, 0.25, 0], ["Cl", "8f", 0.0761, 0.3785, 0.8944], ["Cl", "8f", 0.1566, 0.0554, 0.543], ["Cl", "8f", 0.215, 0.4207, 0.1611]], "relaxed_in": "r²SCAN+rVV10", "before_relaxation": {"source": "a guess, made by putting other elements into another crystal's structure, with its cell estimated from like compounds, by learned potentials and a fit to DFT's volumes", "space_group": "C2/c", "cell": {"a": 12.399, "b": 6.605, "c": 12.517, "beta": 102.85}, "sites": [["Fr", "4e", 0, 0.1237, 0.25], ["Sb", "4c", 0.25, 0.25, 0], ["Cl", "8f", 0.0777, 0.376, 0.8905], ["Cl", "8f", 0.1549, 0.0476, 0.5406], ["Cl", "8f", 0.2135, 0.4183, 0.1594]]}}, "notes_on_the_results": {"notes": ["The relaxed crystal is itself among the listed phases, one built by analogy with a form of CsSbCl₆.", "No moments survive from a start with parallel spins.", "The band gap is direct, at Γ."]}, "run_times": {"relaxation_and_ground_state": ["The learned potential PET-MAD, first guess at the structure, which DFT may not use (16 atoms): 11 s on 4 vCPUs (AMD EPYC).", "r²SCAN+rVV10 single point, 2 runs (16 atoms): 10 s (80 k-points) and 46 s (24 k-points, spin-polarised) on 16 vCPUs.", "r²SCAN+rVV10 single point (16 atoms, 15 k-points): 51 s on 4 vCPUs (Intel Xeon).", "r²SCAN+rVV10 relaxation (16 atoms, 24 k-points, 9 steps): 2.7 min on 16 vCPUs (Intel Xeon).", "r²SCAN+rVV10 single point with band energies (16 atoms, 24 k-points, bands at 64 k-points): 28 s on 16 vCPUs (Intel Xeon).", "r²SCAN+rVV10 single point with band energies (16 atoms, 24 k-points, bands at 5 k-points): 60 s on 4 vCPUs (Intel Xeon).", "r²SCAN+rVV10+SOC single point with band energies (16 atoms, 15 k-points, bands at 9 k-points): 37 s on 16 vCPUs (AMD EPYC).", "Together these used 84 vCPU-minutes."]}}